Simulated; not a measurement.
{"formula": "ZnCr2VO6", "space_group": "P1", "property": "magnetic ground state among collinear orders", "method": {"name": "r²SCAN+U (U = 1 eV on Cr and 1 eV on V)", "program": "dft", "known_error": "On oxides and halides with a U in our tests, it told rightly whether a magnet has a net moment or is an antiferromagnet in 158 of 184, missed measured ordered moments by 0.3 μB on average, and gave an order to 10 of 11 that really have none. Its competing phases and elements may have used any of our builds. Put on one zero, their energies agreed within 0.13 meV per atom in nine of ten, but about one magnetic run in fifty ended in another state."}, "notes": ["The moments are spins alone, and a site's is that within a sphere whose radius is about 0.4 of its atom's shortest bond.", "A label such as Cr1 counts that element's sites, in the structure's order.", "In our tests on oxides, the gap in r²SCAN with a U missed measured ones by 0.5 eV on average, and was about as often too wide as too narrow."], "caution": "Some of these results are doubtful; see the notes after them.", "values": {"magnetic_order": "ferromagnetic", "kind_of_order_is_decided_in_this_method": false, "net_moment_μB_per_formula_unit": 7.0, "magnetisation_T": 0.82, "site_moments_μB": {"Cr1": 2.42, "Cr2": 2.44, "V": 0.85, "O4": -0.06}, "list_of_orders": [{"order": "parallel spins", "energy_meV_per_magnetic_atom": 0}, {"order": "spins opposed in all of the Cr2–V pairs at 2.75 Å, none of the Cr1–V pairs at 2.91 Å, none at 2.94 Å, none of the Cr1–Cr2 pairs at 3.60 Å, none at 3.66 Å and half at 3.69 Å", "energy_meV_per_magnetic_atom": 2.3}, {"order": "spins opposed in all of the Cr2–V pairs at 2.75 Å, none of the Cr1–V pairs at 2.91 Å, half at 2.94 Å, all of the Cr1–Cr2 pairs at 3.60 Å, all at 3.66 Å and half at 3.69 Å", "energy_meV_per_magnetic_atom": 3.4}]}, "structure": {"cell": {"a": 4.979, "b": 5.024, "c": 5.366, "alpha": 90.88, "beta": 117.24, "gamma": 119.24}, "sites": [["Zn", "1a", 0, 0, 0], ["Cr", "1a", 0.4422, 0.2138, 0.6467], ["Cr", "1a", 0.4506, 0.7221, 0.158], ["V", "1a", 0.0416, 0.5201, 0.5526], ["O", "1a", 0.2692, 0.9262, 0.8613], ["O", "1a", 0.274, 0.8085, 0.3874], ["O", "1a", 0.5286, 0.5985, 0.8545], ["O", "1a", 0.5962, 0.4493, 0.3812], ["O", "1a", 0.9495, 0.1252, 0.3627], ["O", "1a", 0.9512, 0.3383, 0.8604]], "relaxed_in": "r²SCAN+U (U = 1 eV on Cr and 1 eV on V)", "starting_structure": "a calculated one from the Alexandria database"}, "ground_state": {"method": "r²SCAN+U", "program": "dft", "energy_above_hull_meV_per_atom": 76}, "notes_on_the_results": {"notes": ["By their coarse meshes of k-points, the list's energies can be several meV off.", "The magnetic order is undecided, since the lowest states are too close to rank with confidence. One of them has opposed spins and no net moment, and the values are for another.", "This is the lowest state found from 34 collinear starts. The list's distances and energies, per Cr or V atom, are from rougher runs with fewer k-points, on the structure relaxed from parallel spins. With the two compared states relaxed and with the full k-points, the best other state (spins opposed in all of the Cr2–V pairs at 2.75 Å, none of Cr1–V at 2.91 Å, half at 2.94 Å, all of Cr1–Cr2 at 3.60 Å, all at 3.66 Å and half at 3.69 Å) lies 0.1 meV per Cr or V atom higher. The gap depends on the order: in r²SCAN+U and on the same k-points, another state, with opposed spins and no net moment, has a gap that is 0.30 eV wider. The list leaves out further states, from +3.6 up.", "The electrons with a U may settle in several states, and this is the lowest that a search found in this cell."]}}